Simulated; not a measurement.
{"formula": "CsBiGeTe3", "space_group": "P2_1/m", "property": "Bader charges", "method": {"name": "r²SCAN+rVV10, with Bader's analysis of the density", "program": "our DFT code", "known_error": "In our tests on over 100 crystals, our DFT code's and VASP's mean charges of an element differed by 0.01 e in the median, and by about 0.3 e at most, in perchlorates, where our DFT code's match a calculation with all the electrons."}, "notes": ["Sites are numbered by element in the order of the structure's list, and are given only where an element's atoms differ by 0.05 e or more.", "A Bader charge is not an oxidation state: in a salt it's usually smaller, and in an alloy it also counts how the atoms share the space.", "Our own script averages the atoms' charges, and gives any maximum of the density on a bond between two like atoms of a non-metal or metalloid to those atoms.", "The values leave out spin–orbit coupling.", "The remaining notes are on the crystal's structure and ground state.", "The ground state's two gaps alone don't show whether spin–orbit coupling has inverted the bands.", "Without spin–orbit coupling, the gap in r²SCAN+rVV10 of a compound of Pb, Bi or Po can be far wider than the real one, as it is in PbTe and Bi₂Te₃.", "With spin–orbit coupling a gap in r²SCAN+rVV10 is usually too narrow, unless the bands are inverted, so it needn't be nearer the real one than the gap without."], "structure": {"cell": {"a": 9.616, "b": 4.301, "c": 12.33, "beta": 113.36}, "sites": [["Cs", "2e", 0.237, 0.25, 0.2874], ["Bi", "2e", 0.6287, 0.25, 0.1573], ["Ge", "2e", 0.1144, 0.25, 0.5478], ["Te", "2e", 0.1135, 0.25, 0.7646], ["Te", "2e", 0.6245, 0.25, 0.9075], ["Te", "2e", 0.6785, 0.25, 0.4274]], "relaxed_in": "r²SCAN+rVV10", "starting_structure": "a calculated one from the Alexandria database"}, "values": {"mean_charges_e": {"Cs": 0.77, "Bi": 0.87, "Ge": 0.33, "Te": -0.66}, "charges_of_unlike_sites_e": {"Te1": -0.63, "Te2": -0.7, "Te3": -0.64}, "mean_basin_volumes_Å3": {"Cs": 39.2, "Bi": 25.6, "Ge": 22.2, "Te": 45.8}}, "ground_state": {"method": "r²SCAN+rVV10", "program": "our DFT code", "energy_above_hull_meV_per_atom": 21, "magnetic_order": "none"}, "notes_on_the_results": {"notes": ["The basins leave out 4% of the cell, where the density is under 0.001 electrons per bohr³."]}, "run_times": {"this_property": ["Our DFT code, r²SCAN+rVV10 single point with Bader charges (12 atoms, 96 k-points): 22 s on 16 vCPUs (Intel Xeon)."]}}